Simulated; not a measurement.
{"formula": "MgV3O8", "space_group": "C2/c", "property": "orbital make-up of the electronic states", "method": {"name": "r²SCAN+U (U = 1 eV on V), with Löwdin's projections of the states", "program": "our DFT code", "known_error": "In our tests on eleven compounds of Cr to Ni, VASP's U, which acts on other orbitals than our DFT code's, gave the d states 1 to 9 points more of the valence edge, in one made the lowest empty state another band's, and moved the d states' centre up by up to 0.4 eV and the anion's p down by up to 0.6 in the five where those were compared, while another choice of orbitals often changes a share by 10 to 60% of itself."}, "notes": ["Our DFT code projects the states on free atoms' orbitals, made orthogonal by Löwdin's method, and our own script averages over energy, so counts and shares are approximate.", "A shell's centre is the mean energy of the middle 80% of its filled states, over all its element's atoms, and its marks are the means around their 10% and 90% points. Its count includes its share of the bonds, so a formally empty shell has one too.", "What a shell has below the lowest energy that is counted, as in the 2s bands of N, O and F, is left out, so its count can be short.", "Energies are from the valence-band top, and states are counted down to −12 eV. A shell may have gaps between its marks, so its centre is a mean and needn't be a level. Weight in a distant band can pull a mark far out, and the centre too.", "The U lowers the filled states of the shell that it acts on and raises the empty ones, so these figures depend on its size.", "The shares of the highest filled and the lowest empty state are means over any states that are degenerate with them. Those within 0.3 eV can differ, since a flatter band nearby can outweigh that state.", "The rest of the states lies in shells that aren't named, such as most elements' outer s, or in no orbital, as between the atoms. Most metals' empty p shells aren't projected on, so their neighbours' counts and shares take in part of that weight.", "The remaining notes are on the crystal's structure and ground state.", "r²SCAN+U can choose the wrong magnetic order, or give one to a crystal that really has none.", "A U can give moments to a compound with one d electron that really has none, as it does the metal SrVO₃, and VO₂, whose ions really pair."], "caution": "The crystal's structure or ground state is in some doubt; see the notes after the results.", "values": {"filled_shells": {"V 3d": {"electrons_per_atom": 2.9, "centre_eV": -4.39, "lower_mark_eV": -5.9, "upper_mark_eV": -1.5}, "O 2p": {"electrons_per_atom": 4.8, "centre_eV": -3.73, "lower_mark_eV": -5.6, "upper_mark_eV": -1.9}}, "shares_within_0.3_eV_of_the_valence_band_top_percent": {"V 3d": 76, "O 2p": 22, "the rest": 2}, "shares_within_0.3_eV_of_the_conduction_band_bottom_percent": {"V 3d": 76, "O 2p": 20, "the rest": 4}, "shares_of_the_highest_filled_state_percent": {"V 3d": 72, "O 2p": 26, "the rest": 2}, "shares_of_the_lowest_empty_state_percent": {"V 3d": 79, "O 2p": 17, "the rest": 4}}, "structure": {"cell": {"a": 10.349, "b": 8.544, "c": 13.737, "beta": 101.5}, "sites": [["Mg", "8f", 0.216, 0.0647, 0.3516], ["V", "8f", 0.0161, 0.2569, 0.8882], ["V", "8f", 0.079, 0.2504, 0.1452], ["V", "8f", 0.2206, 0.4287, 0.3681], ["O", "8f", 0.0737, 0.2668, 0.0202], ["O", "8f", 0.079, 0.417, 0.8451], ["O", "8f", 0.0795, 0.0977, 0.8521], ["O", "8f", 0.0874, 0.2526, 0.344], ["O", "8f", 0.1559, 0.2504, 0.6422], ["O", "8f", 0.1627, 0.0813, 0.1846], ["O", "8f", 0.1646, 0.4055, 0.1973], ["O", "8f", 0.2478, 0.0571, 0.5117]], "relaxed_in": "r²SCAN+U (U = 1 eV on V)", "starting_structure": "a calculated one from the Alexandria database"}, "ground_state": {"method": "r²SCAN+U", "program": "our DFT code", "energy_above_hull_meV_per_atom": 3, "magnetic_order": "antiferromagnetic", "kind_of_order_is_decided_in_this_method": false}, "notes_on_the_results": {"notes": ["The remaining notes are on the crystal's structure and ground state.", "The magnetic order is undecided, since the lowest states are too close to rank with confidence.", "The gap depends on the order: in r²SCAN+U and on the same k-points, another state, with a net moment of 1.0 μB per formula unit, has a gap that is 0.06 eV narrower.", "The electrons with a U may settle in several states, and this is the lowest that a search found in this cell."]}, "run_times": {"this_property": ["Our DFT code, r²SCAN+U single point with density of states (48 atoms, 48 k-points, 405-point k-mesh for the density of states, spin-polarised): 11 min on 16 vCPUs (AMD EPYC)."]}}